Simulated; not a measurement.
{"material": "amorphous SiO₂/largely crystalline HfO₂ with an oxide layer of 75% Y and 25% Tl", "family": "dipole layers between amorphous silica and largely crystalline hafnia", "design": {"dopant": "Tl", "codopant": "Y", "share": 75}, "added_cations_1e14_per_cm2": {"Tl": 1.81, "Y": 5.44}, "method": "Learned potentials made this structure. NEP89 quenched the two films, and PET-MAD relaxed them, and then, with every mass set to 25 u, melted the middle of the stack at 5000 K, held it at 3200 K for 4.5 ps, cooled it to 1400 K in 9 ps and then to 100 K, and relaxed it. r²SCAN at 500 eV (PAW, Γ point, dipole correction) then relaxed it for up to 12 steps, towards 0.12 eV/Å. Atoms tagged 0 stayed where the potentials put them, and those tagged 2 moved as one body. The undoped stacks' and crystalline oxides' values were calculated beforehand in the DFT code, with the same PAW files. A threshold shift is the vacuum step of a blank, which is the same stack with a layer of HfO₂, less this stack's.", "check_against_measurements": "This method missed its check: for six elements, differences between mean shifts were 0.32 V off, where 0.25 was allowed and predicting no change gives 0.44. That supports a large change's direction, and not its size. The other quantities are unchecked. No measured shift was compared for Tl. Measured with Y alone, in other stacks: −0.14 V for 0.1 nm of its oxide, and −0.22 V for 0.7 nm (Zheng et al., IEEE Transactions on Electron Devices, 2022).", "limits": "There is no silicon channel, gate metal or fixed charge, and the layer was put at the interface by hand. The potentials have no explicit long-range electrostatics. PET-MAD's energies favour large dipoles more than r²SCAN's do, so it probably exaggerates differences between layers. The slab's free faces can set its gap. The melt's height is fixed by an assumed volume for each oxide, which the added thickness mostly repeats.", "note": "This is one small glass. Its step scatters from glass to glass by 0.6 to 1.2 V, depending on the layer, so only the mean of many is a prediction. A state's shares are as the DFT code divides it among the atoms, and another division would give other shares.", "zero_of_the_shifts": "The blank only adds HfO₂ to HfO₂, which should shift nothing, yet its vacuum step lies 0.26 ± 0.05 V from that of the stack with no layer, for an unknown cause. So the zero of these shifts is unsure by about that much, and those from the blank were mostly more negative than the measured ones.", "threshold_shift_of_all_cells_V": {"mean": -0.614, "standard_error": 0.071, "cells": 126, "mean_from_the_stack_with_no_layer": -0.345}, "r2SCAN": {"vacuum_step_hafnia_less_silica_eV": -1.253, "slab_gap_eV": 4.22, "highest_filled_state_shares": {"Si": 0.0, "O": 0.76, "Hf": 0.01, "Tl": 0.19, "Y": 0.03}, "lowest_empty_state_shares": {"Si": 0.0, "O": 0.39, "Hf": 0.6, "Tl": 0.0, "Y": 0.0}, "threshold_shift_V": -0.542, "largest_force_left_eV_per_angstrom": 0.105, "dopants": {"Tl": {"effective_coordination_number": 5.26, "oxygen_bond_angstrom": 2.864, "share_of_its_oxygens_on_Si": 0.27, "share_of_its_oxygens_on_Hf": 0.6}, "Y": {"effective_coordination_number": 4.47, "oxygen_bond_angstrom": 2.212, "share_of_its_oxygens_on_Si": 0.39, "share_of_its_oxygens_on_Hf": 0.44}}, "Si_O_Si_bridges": 45, "oxygens_on_one_Si": 6, "O_O_bonds": 0}, "structure_from_the_learned_potentials": {"cell_angstrom": [10.5, 10.5, 29.0], "elements": "Si O O Si O O Si O O O O O O O O O O O Si Si O Si O O O O Si Si O O Si O O Si Si O Si O Si Si O O O O Si Si O O O O O O O Si Si O O O Si Si Si O O Si O O O Si O O O Si O O O O Hf O O O O Hf O O O O Hf O O O O O O Hf O Hf O O Hf O O O O Hf Hf Hf Hf Hf O Hf Hf Hf Hf O Hf Hf Hf O Hf O O O O Hf O Hf O O O O O O O O O O Hf O O Hf O Hf O O Tl O Y Y Y O O O O O Y Y O Y O O Tl O", "tags": "001001101000110110010000100110111011001001111000011011011100100101110101111211211112112222121222212212221121211121221122111221112212122211222112111111111111111111", "positions_angstrom": [[9.808, 4.388, 6.019], [6.827, 3.411, 7.812], [10.117, 6.474, 12.039], [0.954, 9.727, 6.466], [6.502, 7.398, 5.47], [4.75, 6.64, 10.018], [2.96, 4.462, 9.089], [2.878, 5.903, 8.374], [8.674, 7.456, 9.84], [0.759, 0.532, 5.48], [5.803, 4.938, 6.022], [9.678, 7.114, 7.474], [4.69, 5.462, 12.441], [4.375, 1.156, 11.498], [9.866, 4.404, 7.633], [3.071, 8.388, 9.188], [9.834, 1.391, 11.929], [4.779, 7.23, 7.307], [6.358, 0.833, 6.454], [8.665, 0.489, 11.235], [8.28, 4.0, 5.624], [10.03, 7.358, 5.911], [0.396, 3.266, 5.526], [7.738, 0.859, 7.353], [6.141, 4.115, 10.514], [0.888, 8.255, 5.785], [6.811, 3.658, 6.216], [10.148, 6.943, 10.505], [2.38, 9.95, 11.247], [4.859, 0.7, 7.17], [0.123, 4.214, 9.01], [2.856, 7.355, 11.628], [7.144, 6.158, 11.933], [3.263, 0.778, 7.604], [5.818, 3.301, 9.122], [2.949, 4.794, 10.689], [3.914, 7.117, 8.65], [10.159, 9.804, 7.488], [5.814, 0.76, 10.734], [6.037, 6.415, 6.665], [4.265, 3.652, 8.631], [0.23, 3.837, 12.468], [5.864, 1.732, 9.443], [1.622, 3.691, 8.72], [3.774, 6.068, 11.254], [0.844, 1.93, 6.331], [7.196, 6.24, 7.824], [6.655, 10.052, 5.473], [10.175, 5.834, 5.344], [1.794, 2.028, 11.249], [0.162, 5.675, 9.679], [2.39, 1.992, 6.894], [0.68, 8.175, 10.334], [2.908, 0.93, 10.8], [7.415, 8.677, 5.867], [8.606, 9.607, 12.091], [10.044, 3.143, 10.066], [3.106, 0.942, 9.199], [9.21, 0.554, 8.0], [8.287, 7.394, 8.242], [0.269, 2.61, 11.428], [6.299, 2.237, 5.609], [8.869, 8.301, 5.223], [2.245, 8.482, 10.599], [10.222, 1.77, 7.53], [9.539, 5.302, 14.324], [7.195, 1.18, 11.541], [6.245, 4.858, 12.01], [7.6, 8.695, 7.51], [8.989, 0.379, 9.618], [2.43, 9.941, 7.134], [0.137, 5.35, 13.128], [7.687, 3.057, 18.77], [9.803, 0.108, 20.217], [6.274, 5.533, 20.064], [6.292, 9.03, 23.766], [6.29, 4.439, 18.163], [8.026, 5.555, 18.097], [2.794, 9.033, 23.768], [9.728, 5.43, 20.119], [2.651, 7.867, 19.304], [9.76, 8.974, 17.622], [2.817, 4.362, 16.343], [4.539, 6.627, 21.763], [4.582, 5.62, 18.07], [6.32, 8.144, 19.876], [4.537, 2.629, 23.34], [9.791, 6.591, 23.725], [1.041, 9.352, 21.954], [2.791, 3.778, 23.777], [6.242, 4.113, 16.175], [6.288, 1.336, 23.71], [4.328, 1.841, 14.725], [2.791, 10.467, 22.234], [1.033, 1.382, 21.755], [6.293, 10.468, 22.238], [4.537, 1.377, 21.754], [0.588, 7.374, 17.427], [9.792, 10.471, 22.24], [9.792, 9.035, 23.772], [9.804, 7.936, 19.594], [4.542, 9.35, 21.949], [8.041, 1.38, 21.758], [4.543, 7.883, 23.344], [1.036, 1.024, 19.62], [8.257, 1.323, 19.619], [1.038, 2.629, 23.345], [3.006, 4.248, 18.344], [6.286, 3.778, 23.767], [0.953, 6.712, 19.478], [7.991, 6.954, 19.621], [9.529, 4.154, 18.472], [8.044, 7.884, 23.345], [9.554, 9.346, 15.732], [6.289, 5.218, 22.244], [2.79, 5.219, 22.25], [4.575, 6.952, 19.599], [1.024, 4.967, 18.311], [1.042, 7.886, 23.35], [9.789, 1.339, 23.715], [4.837, 3.149, 18.79], [2.825, 0.086, 20.132], [9.8, 3.934, 16.541], [9.791, 5.221, 22.251], [8.044, 6.63, 21.762], [2.983, 9.318, 17.808], [10.089, 2.404, 19.258], [6.284, 0.502, 19.912], [8.042, 4.104, 21.957], [8.045, 9.352, 21.952], [2.865, 5.443, 20.083], [2.791, 6.59, 23.721], [8.57, 1.667, 14.77], [2.787, 1.336, 23.705], [1.04, 4.105, 21.962], [6.294, 6.588, 23.715], [6.376, 9.557, 18.166], [1.01, 10.213, 18.058], [4.536, 4.101, 21.952], [8.039, 2.632, 23.344], [9.788, 3.78, 23.777], [4.345, 1.414, 19.612], [2.466, 2.41, 19.086], [1.037, 6.632, 21.767], [0.451, 1.345, 15.442], [6.472, 3.923, 13.313], [6.865, 8.284, 11.693], [8.111, 3.709, 14.905], [0.822, 5.525, 15.98], [6.337, 9.878, 16.144], [5.86, 9.697, 10.413], [4.766, 8.225, 17.928], [6.138, 9.161, 13.55], [3.034, 9.28, 15.905], [4.501, 3.836, 14.769], [7.994, 10.166, 14.508], [1.518, 5.65, 13.896], [4.6, 10.269, 14.795], [7.85, 8.108, 17.82], [4.436, 0.254, 18.008], [6.199, 7.254, 15.744], [8.255, 0.089, 18.104]]}, "structure_after_r2SCAN": {"cell_angstrom": [10.5, 10.5, 29.0], "elements": "Si O O Si O O Si O O O O O O O O O O O Si Si O Si O O O O Si Si O O Si O O Si Si O Si O Si Si O O O O Si Si O O O O O O O Si Si O O O Si Si Si O O Si O O O Si O O O Si O O O O Hf O O O O Hf O O O O Hf O O O O O O Hf O Hf O O Hf O O O O Hf Hf Hf Hf Hf O Hf Hf Hf Hf O Hf Hf Hf O Hf O O O O Hf O Hf O O O O O O O O O O Hf O O Hf O Hf O O Tl O Y Y Y O O O O O Y Y O Y O O Tl O", "tags": "001001101000110110010000100110111011001001111000011011011100100101110101111211211112112222121222212212221121211121221122111221112212122211222112111111111111111111", "positions_angstrom": [[9.808, 4.388, 6.019], [6.827, 3.411, 7.812], [10.061, 6.445, 12.034], [0.954, 9.727, 6.466], [6.502, 7.398, 5.47], [4.779, 6.634, 10.004], [2.964, 4.463, 9.088], [2.878, 5.903, 8.374], [8.686, 7.44, 9.826], [0.759, 0.532, 5.48], [5.803, 4.938, 6.022], [9.678, 7.114, 7.474], [4.818, 5.406, 12.373], [4.356, 1.207, 11.449], [9.866, 4.404, 7.633], [3.072, 8.382, 9.194], [9.827, 1.252, 11.834], [4.779, 7.23, 7.307], [6.358, 0.833, 6.454], [8.625, 0.379, 11.178], [8.28, 4.0, 5.624], [10.03, 7.358, 5.911], [0.396, 3.266, 5.526], [7.738, 0.859, 7.353], [6.196, 4.11, 10.414], [0.888, 8.255, 5.785], [6.811, 3.658, 6.216], [10.149, 6.922, 10.508], [2.378, 9.944, 11.242], [4.859, 0.7, 7.17], [0.126, 4.193, 9.003], [2.923, 7.343, 11.632], [7.276, 6.06, 11.868], [3.263, 0.778, 7.604], [5.812, 3.27, 9.086], [2.977, 4.79, 10.686], [3.914, 7.117, 8.65], [10.159, 9.804, 7.488], [5.771, 0.726, 10.692], [6.037, 6.415, 6.665], [4.265, 3.652, 8.631], [-0.086, 3.697, 12.476], [5.859, 1.707, 9.41], [1.629, 3.687, 8.723], [3.826, 6.039, 11.268], [0.844, 1.93, 6.331], [7.196, 6.24, 7.824], [6.655, 10.052, 5.473], [10.175, 5.834, 5.344], [1.761, 2.028, 11.272], [0.157, 5.64, 9.699], [2.39, 1.992, 6.894], [0.705, 8.132, 10.361], [2.884, 0.93, 10.796], [7.415, 8.677, 5.867], [8.595, 9.443, 11.915], [10.035, 3.087, 10.013], [3.066, 0.95, 9.194], [9.21, 0.554, 8.0], [8.287, 7.394, 8.242], [0.198, 2.525, 11.388], [6.299, 2.237, 5.609], [8.869, 8.301, 5.223], [2.27, 8.463, 10.617], [10.222, 1.77, 7.53], [9.623, 5.237, 14.352], [7.169, 1.071, 11.5], [6.35, 4.784, 11.908], [7.6, 8.695, 7.51], [8.952, 0.321, 9.576], [2.43, 9.941, 7.134], [0.083, 5.274, 13.053], [8.069, 2.379, 18.364], [10.175, -0.571, 19.802], [6.654, 4.812, 19.658], [6.665, 8.316, 23.343], [6.667, 3.748, 17.787], [8.411, 4.866, 17.669], [3.166, 8.318, 23.344], [10.085, 4.712, 19.702], [3.012, 7.148, 19.011], [10.119, 8.35, 17.252], [3.148, 3.795, 15.951], [4.911, 5.913, 21.34], [4.957, 4.933, 17.66], [6.709, 7.412, 19.514], [4.909, 1.915, 22.916], [10.163, 5.877, 23.301], [1.413, 8.637, 21.531], [3.163, 3.064, 23.354], [6.654, 3.451, 15.814], [6.66, 0.622, 23.287], [4.632, 1.27, 14.554], [3.163, 9.752, 21.811], [1.405, 0.667, 21.331], [6.665, 9.753, 21.814], [4.909, 0.662, 21.331], [1.012, 6.778, 17.099], [10.164, 9.757, 21.817], [10.165, 8.32, 23.349], [10.174, 7.244, 19.238], [4.914, 8.635, 21.525], [8.413, 0.666, 21.335], [4.915, 7.169, 22.921], [1.396, 0.37, 19.216], [8.63, 0.65, 19.208], [1.41, 1.915, 22.921], [3.371, 3.57, 17.945], [6.658, 3.064, 23.344], [1.304, 6.028, 19.117], [8.387, 6.238, 19.215], [9.903, 3.468, 18.018], [8.416, 7.169, 22.922], [9.919, 8.798, 15.385], [6.661, 4.504, 21.82], [3.162, 4.504, 21.827], [4.946, 6.241, 19.204], [1.385, 4.31, 17.927], [1.414, 7.171, 22.926], [10.161, 0.624, 23.292], [5.199, 2.45, 18.351], [3.193, -0.618, 19.688], [10.222, 3.294, 16.085], [10.163, 4.507, 21.828], [8.416, 5.915, 21.339], [3.277, 8.605, 17.524], [10.452, 1.712, 18.794], [6.633, -0.206, 19.487], [8.414, 3.389, 21.534], [8.417, 8.638, 21.529], [3.251, 4.708, 19.677], [3.163, 5.876, 23.297], [8.811, 1.161, 14.514], [3.159, 0.622, 23.282], [1.412, 3.39, 21.539], [6.666, 5.873, 23.292], [6.752, 8.816, 17.85], [1.348, 9.566, 17.679], [4.908, 3.386, 21.529], [8.411, 1.918, 22.921], [10.16, 3.066, 23.353], [4.705, 0.713, 19.152], [2.835, 1.73, 18.67], [1.409, 5.918, 21.343], [0.722, 0.746, 15.075], [6.646, 3.716, 13.081], [6.81, 8.135, 11.446], [8.475, 3.247, 14.52], [1.196, 5.016, 15.68], [6.75, 9.19, 15.882], [5.739, 9.675, 10.342], [5.1, 7.564, 17.617], [6.262, 8.768, 13.365], [3.286, 8.538, 15.632], [4.849, 3.245, 14.526], [8.264, 9.659, 14.294], [1.59, 5.405, 13.57], [4.883, 9.722, 14.824], [8.249, 7.421, 17.462], [4.747, -0.41, 17.519], [6.725, 6.609, 15.147], [8.626, -0.592, 17.726]]}, "run_times": ["melt and quench of 2 cells with the learned potential PET-MAD, 64 runs (162 atoms): 1,993 to 5,493 s each on 4 vCPUs (AMD EPYC, Intel Xeon).", "r²SCAN relaxation, 126 runs (162 atoms): 98 to 1,571 s each on 16 vCPUs (AMD EPYC, Intel Xeon).", "HSE06 single point, 3 runs (162 atoms): 834 to 1,563 s each on 16 vCPUs (Intel Xeon)."]}